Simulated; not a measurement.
{"formula": "C13H12Cl2N4OS", "space_group": "P-1", "property": "band gap", "method": {"name": "HSE06, without phonons or spin–orbit coupling, but for the values that name the coupling", "program": "dft", "known_error": ""}, "notes": ["HSE06's band edges were sought on its k-mesh, at points where the ground state's bands lie at or near their edges, and where its own levels pointed to a narrower gap. So a place that symmetry doesn't fix is usually taken from those bands, and is only rough.", "Coordinates of k are in the reciprocal axes of the conventional cell."], "values": {"band_gap_eV": 3.88, "gap_type": "indirect", "valence_top_at": "near k = (0.33, 0.29, −0.25)", "conduction_bottom_at": "zone-boundary point k = (0, 0.5, 0)", "least_direct_gap_eV": 3.91, "least_direct_gap_at": "zone-boundary point k = (0, 0.5, 0)", "band_gap_with_spin_orbit_eV": 3.88}, "structure": {"cell": {"a": 8.157, "b": 8.35, "c": 10.716, "alpha": 93.06, "beta": 105.27, "gamma": 101.51}, "sites": [["C", "2i", 0.0068, 0.3289, 0.1775], ["C", "2i", 0.033, 0.8428, 0.8295], ["C", "2i", 0.0539, 0.9559, 0.342], ["C", "2i", 0.1009, 0.5876, 0.9031], ["C", "2i", 0.0964, 0.0769, 0.2506], ["C", "2i", 0.1872, 0.9292, 0.9195], ["C", "2i", 0.2494, 0.6777, 0.995], ["C", "2i", 0.2429, 0.4337, 0.6041], ["C", "2i", 0.2952, 0.8482, 1.0038], ["C", "2i", 0.3696, 0.7266, 0.7012], ["C", "2i", 0.3554, 0.8962, 0.3435], ["C", "2i", 0.3806, 0.5873, 0.6067], ["C", "2i", 0.4494, 0.8924, 0.6769], ["H", "2i", 0.0692, 0.4546, 0.8964], ["H", "2i", 0.0854, 0.0891, 0.6738], ["H", "2i", 0.1121, 0.0163, 0.4416], ["H", "2i", 0.1246, 0.3955, 0.249], ["H", "2i", 0.1144, 0.4641, 0.5798], ["H", "2i", 0.2332, 0.7268, 0.6924], ["H", "2i", 0.2651, 0.3904, 0.7014], ["H", "2i", 0.341, 0.2636, 0.5413], ["H", "2i", 0.3577, 0.6239, 0.5083], ["H", "2i", 0.4119, 0.9167, 0.0753], ["H", "2i", 0.4305, 0.7069, 0.8015], ["H", "2i", 0.511, 0.5614, 0.6334], ["O", "2i", 0.2365, 0.3074, 0.5086], ["N", "2i", 0.2515, 0.1292, 0.2411], ["N", "2i", 0.3685, 0.0076, 0.6341], ["N", "2i", 0.3757, 0.0537, 0.3089], ["N", "2i", 0.4921, 0.1421, 0.6213], ["S", "2i", 0.1494, 0.7787, 0.3261], ["Cl", "2i", 0.243, 0.1422, 0.9346], ["Cl", "2i", 0.3783, 0.5746, 0.1019]], "relaxed_in": "r²SCAN+rVV10", "starting_structure": "a measured one from the Crystallography Open Database"}, "ground_state": {"method": "r²SCAN+rVV10", "program": "dft", "energy_above_hull_meV_per_atom": 348, "band_gap_eV": 2.96, "magnetic_order": "none"}, "notes_on_the_results": {"notes": ["At their nearest, the two edges' k-points lie 0.29 Å⁻¹ apart.", "Spin–orbit coupling doesn't change the gap in r²SCAN on this structure, and so is taken not to change HSE06's.", "The remaining notes are on the crystal's structure and ground state.", "Its volume ends 7% smaller than in the measured structure from which it began. The calculation leaves out thermal and zero-point expansion."]}, "run_times": {"this_property": ["HSE06 single point with band energies (66 atoms, 18 k-points, bands at 7 k-points): 24 s on 32 vCPUs (AMD EPYC).", "r²SCAN single point, 2 runs (66 atoms): 18 s (72 k-points) and 22 s (18 k-points) on 16 vCPUs.", "r²SCAN single point with band energies, 2 runs (66 atoms, 18 k-points): 14 s (bands at 22 k-points) and 55 s (bands at 70 k-points) on 16 vCPUs (Intel Xeon).", "r²SCAN+SOC single point with band energies (66 atoms, 18 k-points, with a search for the band edges over many further k-points): 46 s on 16 vCPUs (Intel Xeon).", "Together these used 54 vCPU-minutes.", "Of these, the runs added for a study of the band edges with spin–orbit coupling (methods run: r²SCAN, r²SCAN+SOC) used 41 vCPU-minutes.", "A calculation may also rest on runs that weren't added for it."]}}